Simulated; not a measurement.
{"formula": "SrYNi2Si4", "space_group": "Amm2", "property": "optical response and colour of a metal", "method": {"name": "r²SCAN", "program": "dft", "known_error": "In our tests on 21 metals, its reflectance near 633 nm missed the measured one by 4 percentage points in the median, but by 19 to 28 in copper, TiN and AuAl₂, and in an earlier test by 38 in VN."}, "notes": ["The spectrum is that of independent particles, without local fields or spin–orbit coupling. The free electrons' damping isn't calculated, but taken as 0.1 eV. The transitions between bands are smeared by 0.1 eV, and their lifetimes, which would smooth peaks and dips, are left out.", "A reflectance is a flat surface's at normal incidence, and the colour is that of its mirror reflection in daylight. They and ε are means over polarisations. The film is free-standing and has that mean ε, and the sunlight is AM1.5G. The sphere is far smaller than the wavelength, and a value for a range is a mean over photon energy.", "The lowest plasmon is taken as the first energy at which ε₁ rises through zero with an ε₂ under 2, or under 5 if that zero is sharp. The strongest peak of energy loss can lie far higher. Over 8 eV ε₁ often grazes zero, so the plasmon can be many eV wide, and another zero could have counted. Its energy hasn't been tested against measurement."], "structure": {"cell": {"a": 3.981, "b": 4.111, "c": 16.764}, "sites": [["Sr", "2a", 0, 0, 0], ["Y", "2b", 0.5, 0, 0.2165], ["Ni", "2a", 0, 0, 0.7837], ["Ni", "2b", 0.5, 0, 0.4241], ["Si", "2a", 0, 0, 0.3538], ["Si", "2a", 0, 0, 0.6503], ["Si", "2b", 0.5, 0, 0.5691], ["Si", "2b", 0.5, 0, 0.8536]], "relaxed_in": "r²SCAN", "starting_structure": "a calculated one from the Open Quantum Materials Database"}, "values": {"unscreened_plasma_energy_of_free_electrons_eV": 4.74, "least_unscreened_plasma_energy_over_polarisations_eV": 3.4, "polarisation_of_plasmon_and_onset": "along a", "lowest_plasmon_eV": 15.77, "interband_onset_eV": null, "reflectance_percent": {"450 nm": 41, "550 nm": 42, "633 nm": 44, "650 nm": 43}, "permittivity_at_633_nm": {"ε1": 2.9, "ε2": 13}, "interband_ε2": {"0.5 eV": 47, "0.75 eV": 31, "1 eV": 19, "1.25 eV": 13, "1.5 eV": 11, "2 eV": 13, "3 eV": 12, "5 eV": 9.0}, "colour_CIELAB": {"L*": 71, "a*": 1, "b*": 2, "C*": 2}, "sunlight_absorbed_by_an_opaque_piece_percent": 47, "daylight_through_a_10_nm_film_percent": 35, "width_of_hyperbolic_range_eV": 0.0, "absorption_of_a_small_sphere_in_water_um2_per_um3": {"400 to 700 nm": 17, "700 to 1350 nm": 9.5}, "mean_interband_ε2_from_800_to_2500_nm": 22}, "ground_state": {"method": "r²SCAN", "program": "dft", "energy_above_hull_meV_per_atom": 34, "magnetic_order": "none"}, "notes_on_the_results": {"notes": ["The free electrons' plasma energy is 4.74 eV (5.6 along a, 4.9 along b and 3.4 along c). The plasmon is given for light polarised along a, where the crystal conducts best. That polarisation's ε₁ first rises through zero at 1.73 eV, but with an ε₂ of 13 that is too damped to count as a plasmon. The lowest zero that is sharp, or has little loss, is the plasmon at 15.77 eV.", "For light polarised along a, the ε₂ of the transitions between bands is already over 1 at 0.3 eV, the lowest energy that is looked at, so no onset is given. A clear window, in which it stays under 1 just above the plasmon, is looked for only where the plasmon lies under 5 eV.", "At 633 nm, by axis, ε is −0.24 + 13i along a, 3.9 + 14i along b and 5.0 + 12i along c. Depending on the polarisation, it reflects 47% along a, 44% along b and 41% along c, a contrast of 6 points.", "The absorption of a small sphere of it in water has no strong, clear peak between 0.5 and 5 eV, but rises to 52 μm² per μm³ by 5 eV. The sphere's plasmon needs ε₁ near −3.5 and a small ε₂.", "From 3.85 eV to 5.31 eV, ε₁ is negative for one polarisation and positive for another, and that is the widest of several such stretches. But to count as hyperbolic it has to be larger in size than ε₂ in both, and no such range is 0.05 eV wide. Within that stretch it comes nearest at 4.92 eV, where ε is 0.13 + 9.5i along a, 2.0 + 9.2i along b and −1.9 + 8.0i along c."]}, "run_times": {"this_property": ["r²SCAN single point with independent-particle optics (8 atoms, 448 k-points, 224-point k-mesh for the optics, 99 bands, k·p interpolation between the k-points): 87 s on 4 vCPUs (AMD EPYC)."]}}